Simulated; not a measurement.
{"formula": "RbCdPO4", "space_group": "P2_1/m", "property": "lattice thermal conductivity", "of": {"temperature_K": 600}, "method": {"name": "the phonons' Boltzmann equation with three-phonon, four-phonon and isotope scattering, and wave-like tunnelling between branches, on forces from r²SCAN", "program": "The DFT code, phono3py 4.13 and FourPhonon 1.3, with our own scripts for the force constants", "known_error": "In our tests near 300 K, some in PBEsol, crystals that were too anharmonic for this method or had imaginary modes came out at 0.3 to 4 times the measured value."}, "notes": ["The crystal is taken as perfectly ordered, and any mixing of its elements on one kind of site, as in a solid solution, would usually lower the conductivity, and greatly if their masses differ widely.", "An element's sites are numbered in the order in which the structure lists them.", "Wavevectors q are in the reciprocal axes of the conventional cell.", "The remaining notes are on the crystal's structure and ground state.", "The gap in r²SCAN is typically 20 to 30% too narrow, by our tests."], "caution": "Some of these results are doubtful; see the notes after them.", "structure": {"cell": {"a": 5.472, "b": 5.72, "c": 7.348, "beta": 107.5}, "sites": [["Rb", "2e", 0.1961, 0.25, 0.4342], ["Cd", "2e", 0.289, 0.25, 0.9664], ["P", "2e", 0.7377, 0.25, 0.8423], ["O", "2e", 0.9025, 0.25, 0.7053], ["O", "2e", 0.9149, 0.25, 0.0489], ["O", "4f", 0.4467, 0.5348, 0.1909]], "relaxed_in": "r²SCAN", "starting_structure": "a calculated one from the Alexandria database"}, "values": {"conductivity_W_per_m_K": null}, "ground_state": {"method": "r²SCAN", "program": "dft", "energy_above_hull_meV_per_atom": 0, "magnetic_order": "none"}, "notes_on_the_results": {"notes": ["The conductivity isn't settled, since at 600 K the calculated widths of its phonons are on average 15.8% of their frequencies, counting none as over 100%, and we trust this perturbation theory only up to 8%. Without four-phonon scattering, whose calculated rates are unsure once they are so high, the mean width would be 8.2%. The fitted force constants give no imaginary phonon.", "The solution itself came to 0.80 W/(m K), as a mean over directions. That and the figures below may be far off, and count as no values. In our tests, crystals that were too anharmonic mostly came out at 0.4 to 0.9 times their measured conductivities, but CuI at 4 times. The force constants were fitted to the forces in 100 randomly displaced supercells, with Born charges found by perturbation theory with r²SCAN.", "By direction, the solution came to 0.85 W/(m K) along a, 0.94 along b and 0.65 along c, and its principal values are 0.60, 0.86 and 0.94. The lowest lies 9° from the normal to a and b.", "The heat capacity is 2.37 MJ/(m³ K). In displacements as large as classical thermal motion's, the cubic forces are 20% of the harmonic ones. The strongest bonds set that figure, which says little of a loosely held atom. Over all the modes, most of which carry little heat, the phonons' widths are on average 15.8% of their frequencies, and would be 8.2% without four-phonon scattering. Four-phonon collisions make 32% of the scattering of those that carry the heat.", "Half of the heat is carried by phonons below 39 cm⁻¹, and nine tenths below 257, in a spectrum that reaches 1092 and whose widest gap runs from 609 to 902. Half is carried by free paths of over 3.6 nm, in modes that hold 1.0% of the heat capacity. Half is carried by phonons that are faster than 2.0 km/s, and half by those that live longer than 1.8 ps. These medians follow whichever modes still carry the heat, so more scattering can raise them.", "By frequency, in steps of 100 cm⁻¹ from zero, the shares of the heat are 83, 5, 3, 1, 1 and 4%, with 3% above 600. By branch, counted from the lowest at each wavevector, the first 6 carry 25, 27, 18, 3, 3 and 2%, and the other 36 together 22%.", "These are the 8 modes with the largest shares of the heat on this mesh of 567 wavevectors, each with its number of equivalent wavevectors, its frequency, speed and lifetime, and their joint share: branch 3 at q = (0, 1/9, 0), ×2, 25 cm⁻¹, 3.7 km/s, 7.5 ps, 2.8%; branch 3 at q = (1/9, 1/9, 0), ×4, 33 cm⁻¹, 3.5 km/s, 3.5 ps, 2.2%; branch 3 at q = (0, 1/9, 1/7), ×4, 33 cm⁻¹, 3.3 km/s, 3.8 ps, 2.1%; branch 2 at q = (1/9, 0, −1/7), ×2, 19 cm⁻¹, 2.6 km/s, 10 ps, 2.0%; branch 2 at q = (1/9, 1/9, 0), ×4, 24 cm⁻¹, 2.6 km/s, 5.6 ps, 1.9%; branch 2 at q = (1/9, 1/9, −1/7), ×4, 26 cm⁻¹, 2.7 km/s, 4.9 ps, 1.8%; branch 2 at q = (1/9, 0, 0), ×2, 15 cm⁻¹, 2.6 km/s, 7.9 ps, 1.6%; branch 1 at q = (1/9, 1/9, −1/7), ×4, 21 cm⁻¹, 2.1 km/s, 6.7 ps, 1.4%. The modes nearest Γ also stand for the longer waves that the mesh misses, so their shares, and those of the lowest frequencies, depend on the mesh. The four-phonon rates are sampled at random, so the lifetime and share of a mode that is scattered mostly that way can be far off.", "It would be 31% higher without four-phonon scattering, the same with one isotope of each element, and the same by relaxation times, which treat every collision as resisting the flow. Tunnelling between modes gives 48% of it, or 0.38 W/(m K), which is left out of the shares of the heat above. Our own correction for the longest sound waves, which phono3py's mesh samples poorly, gives 6% of the conductivity. In grains of 100 nm, whose walls scatter every phonon, it is 0.77 W/(m K), or 96% as much. That includes 0.38 W/(m K) of tunnelling, which was calculated again with the walls' scattering added to the modes' widths. Of the heat in those grains, tunnelling aside, half is carried below 41 cm⁻¹ and nine tenths below 388, and the lowest three branches carry 68%. With tunnelling, the conductivity within such a grain is 0.83 W/(m K) along a, 0.90 along b and 0.62 along c. Tunnelling isn't calculated again for the mean values without four-phonon scattering and with one isotope of each element, but is held at 0.38 W/(m K).", "By the fitted force constants, the lowest optical mode at Γ is 45 cm⁻¹, moving the atoms mostly along b, with 46% of its kinetic energy on O (31% on O2 and 15% on O3), 39% on Cd and 11% on Rb; and the lowest mode of the waves that double the cell, at q = (0, 0, 1/2), is 29 cm⁻¹, moving the atoms mostly along b, with 62% of its kinetic energy on Cd and 19% on O (11% on O3). Under 40 cm⁻¹ the fit can be off by tens of cm⁻¹, and can hide a weak instability. A mode can be low because its atoms are heavy, so these shares needn't show which atom is held most loosely.", "At 600 K its phonons are strongly damped. Heat then also shifts their frequencies, which is left out, and can change the value by a third or more.", "A separate calculation of its harmonic spectrum, by frozen waves, found no imaginary mode at its own wavevectors."]}, "run_times": {"this_property": ["Drawing of randomly displaced supercells: 2 s on 4 vCPUs (Intel Xeon).", "r²SCAN single point, 66 runs: from 7 s (70 atoms, 4 k-points) to 34 s (70 atoms, 6 k-points) on 16 vCPUs, summing to 16 min.", "r²SCAN single point, 38 runs: from 13 s (42 atoms, 4 k-points) to 40 s (70 atoms, 3 k-points) on 4 vCPUs (Intel Xeon), summing to 17 min.", "r²SCAN DFPT permittivity and Born charges with their ground state (14 atoms, 48 k-points, further k-points of its own for the field's response): 20 s on 16 vCPUs (Intel Xeon).", "phono3py and FourPhonon, phonon Boltzmann transport with three-phonon scattering and randomly sampled four-phonon processes, after a fit of force constants to given forces (14 atoms, 567 three-phonon q-points): 5.6 min on 16 vCPUs (AMD EPYC).", "Together these used 6.9 vCPU-hours."]}}